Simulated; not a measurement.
{"pair": "Ar–V", "atomic_numbers": [18, 23], "series": ["Short-range repulsion between Ar and another atom", "Short-range repulsion between V and another atom"], "about": "The energy of two neutral atoms as they're pushed together, over that of the separate atoms in the same method. It sets how an ion scatters and slows in plasma etching, sputtering and implantation. Each value is that of the lowest electronic state found with the nuclei at rest. A real collision can be too fast to stay in that state, and can eject electrons, and in a solid the neighbours change the last few eV.", "method": "All-electron calculations in PySCF, spin-unrestricted, with scalar relativity (spin-free X2C), Gaussian nuclei, density fitting and no spin–orbit coupling. The basis is Dyall's uncontracted all-electron triple-zeta one, to which we added even-tempered diffuse functions, and d and f functions in its gaps. It has no counterpoise correction. Of the functionals, r²SCAN is the main one, and only ωB97M-V has a term for dispersion.", "search": "At each distance r²SCAN searched the spins and the numbers of filled σ, π, δ and φ orbitals, in the like double-zeta basis, with real orbitals and the symmetry C2v. It moved one electron at a time, tried the neighbouring distances' configurations and orbitals, and tried opposite spins on the two atoms. The other methods ranked up to twelve of its configurations within 2 eV of its lowest, in that basis. Its own lowest few and each of theirs were then run in the triple-zeta basis, where each method gives its lowest. They all start from r²SCAN's orbitals, so they can miss a state that it puts higher or lacks, as where Hartree–Fock would part the two spins further, or slide into another of the same symmetry. No solution's stability was tested, so one may be a saddle point, and too high. For each free atom, up to eight within 2 eV were run in every method. A d-block atom was also run from every high-spin filling of its s and d orbitals, and of their hybrids. Under about 100 eV, Hartree–Fock then made a like search of its own for the pair, and gives the lower of its two results. MP2 and CCSD(T) weren't run on that search's states.", "correlated_methods": "CCSD(T) is unrestricted MP2 in the triple-zeta basis, plus the difference between CCSD(T) and MP2 in the double-zeta one, without its highest empty orbitals. For the pair it's the lowest over the configurations that are lowest in r²SCAN, ωB97M-V or MP2. A run with an amplitude over 0.6 has broken down, and isn't counted, for the pair or for an atom. CCSD(T) also needs the same Hartree–Fock determinant in both bases. So under 100 eV it isn't given where a jump in the difference between their MP2 correlation energies suggests otherwise, as at about 0.2% of points. MP2 and CCSD(T) correlate the outer 29 of the 41 electrons, and are given only at distances where a gap still lies between those and the rest. In MP2 tests of four heavy pairs that freeze shallow shells, that raised the repulsion by up to 4% at 20 to 110 eV, and by up to 16% at a few eV.", "formulas": "ZBL, Kr–C and Molière aren't calculations of this pair. They're the general screened Coulomb formulas that simulators of sputtering and implantation use, with the last two on Firsov's screening length, as in SDTrimSP's manual (Mutzke et al., report IPP 2019-02).", "numerical_checks": "A sample of 89 pairs was searched again, about twice as widely. Atoms with open d shells are the hardest to search, and there is one such atom in 39 of those pairs, and two in 14. Of the sample's 1845 distances, the second search was over 0.05 eV lower at 5 (at worst by 0.08 eV, for Mg–La at 2.2 Å, or 4% of its energy of 2.11 eV), and the first at 4 (at worst by 0.12 eV, for Br–Zr at 2 Å, or 7.1% of its energy of -1.67 eV). At 24 test geometries of 12 pairs, a much finer grid, exact integrals on the same density, and dropping fewer nearly dependent functions each moved r²SCAN's repulsion by at most 0.004 eV, and at most 0.7%.", "lab_check": "This sort of pair hasn't been checked against measurements, which we have only for pairs of noble gases. Pairs of noble gases missed our check against 26 curves of 14 pairs, which were fitted to the scattering of fast beams between 1954 and 1974, and mostly come from one review (Leonas, Sov. Phys. Usp. 15, 266 (1973)). At the middles of those curves, from 0.4 to 78 eV, r²SCAN's closest approach is off by a mean 5.4% (the mark was 5%, the signed mean is +3.7% and the worst 13%), CCSD(T)'s by 5.4% and the ZBL formula's by 9.7%. In its changes between pairs, of a mean 0.61 Å, r²SCAN is off by 21% (the mark was a third), with the right sign in 219 of the 222 over 0.1 Å.", "doubts": ["CCSD(T) puts the free V atom's configuration that is lowest in r²SCAN 0.3 eV over another. So the two methods' curves end in unlike atoms, and r²SCAN's last few eV are less sure, as are the formulas' errors against them."], "free_atoms_in_r²SCAN": {"Ar": {"spin": 0, "highest_filled_level_eV": -10.71}, "V": {"spin": 5, "highest_filled_level_eV": -2.8, "spin_in_other_methods": {"ωB97M-V": 3, "Hartree–Fock": 3, "CCSD(T)": 3}}}, "energies_eV": [{"distance_Å": 0.2, "r²SCAN": 7987.8, "LDA": 7969.8, "PBE0": 7984.2, "ωB97M-V": 7988.8, "Hartree–Fock": 7994.7, "MP2": 7988.6, "CCSD(T)": 7989.7, "ZBL": 7854.9, "Kr–C": 8029.1, "Molière": 7760.5}, {"distance_Å": 0.25, "r²SCAN": 5096.3, "LDA": 5080.9, "PBE0": 5094.2, "ωB97M-V": 5097.8, "Hartree–Fock": 5105.8, "MP2": 5100.0, "CCSD(T)": 5101.1, "ZBL": 4894.8, "Kr–C": 5072.8, "Molière": 4981.8}, {"distance_Å": 0.3, "r²SCAN": 3349.2, "LDA": 3336.8, "PBE0": 3347.2, "ωB97M-V": 3350.1, "Hartree–Fock": 3355.0, "MP2": 3350.2, "CCSD(T)": 3351.2, "ZBL": 3224.8, "Kr–C": 3389.9, "Molière": 3411.6}, {"distance_Å": 0.35, "r²SCAN": 2290.0, "LDA": 2280.1, "PBE0": 2289.1, "ωB97M-V": 2291.6, "Hartree–Fock": 2296.1, "MP2": 2290.9, "CCSD(T)": 2292.3, "ZBL": 2213.8, "Kr–C": 2356.5, "Molière": 2445.9}, {"distance_Å": 0.4, "r²SCAN": 1616.0, "LDA": 1606.3, "PBE0": 1615.1, "ωB97M-V": 1617.3, "Hartree–Fock": 1622.3, "MP2": 1616.2, "CCSD(T)": 1617.8, "ZBL": 1569.5, "Kr–C": 1687.6, "Molière": 1812.8}, {"distance_Å": 0.45, "r²SCAN": 1169.4, "LDA": 1160.1, "PBE0": 1168.6, "ωB97M-V": 1170.3, "Hartree–Fock": 1177.2, "MP2": 1169.5, "CCSD(T)": 1171.3, "ZBL": 1141.9, "Kr–C": 1237.3, "Molière": 1377.1}, {"distance_Å": 0.5, "r²SCAN": 870.0, "LDA": 861.5, "PBE0": 869.2, "ωB97M-V": 870.8, "Hartree–Fock": 877.9, "MP2": 870.0, "CCSD(T)": 871.9, "ZBL": 848.8, "Kr–C": 924.9, "Molière": 1065.5}, {"distance_Å": 0.6, "r²SCAN": 518.0, "LDA": 512.0, "PBE0": 517.6, "ωB97M-V": 518.8, "Hartree–Fock": 524.5, "MP2": 517.7, "CCSD(T)": 519.4, "ZBL": 493.4, "Kr–C": 541.6, "Molière": 663.5}, {"distance_Å": 0.7, "r²SCAN": 315.4, "LDA": 310.4, "PBE0": 315.0, "ωB97M-V": 315.7, "Hartree–Fock": 321.4, "MP2": 314.8, "CCSD(T)": 316.2, "ZBL": 302.1, "Kr–C": 333.2, "Molière": 428.2}, {"distance_Å": 0.8, "r²SCAN": 189.4, "LDA": 185.0, "PBE0": 189.5, "ωB97M-V": 190.3, "Hartree–Fock": 196.2, "MP2": 187.9, "CCSD(T)": 190.6, "ZBL": 192.2, "Kr–C": 212.9, "Molière": 283.0}, {"distance_Å": 0.9, "r²SCAN": 117.8, "LDA": 113.9, "PBE0": 118.0, "ωB97M-V": 118.7, "Hartree–Fock": 125.1, "MP2": 116.2, "CCSD(T)": 118.8, "ZBL": 125.9, "Kr–C": 140.2, "Molière": 190.3}, {"distance_Å": 1.0, "r²SCAN": 78.55, "LDA": 75.13, "PBE0": 78.54, "ωB97M-V": 79.17, "Hartree–Fock": 84.46, "MP2": 77.64, "CCSD(T)": 79.27, "ZBL": 84.52, "Kr–C": 94.48, "Molière": 129.7}, {"distance_Å": 1.1, "r²SCAN": 53.81, "LDA": 50.89, "PBE0": 53.79, "ωB97M-V": 54.27, "Hartree–Fock": 59.03, "MP2": 53.1, "CCSD(T)": 54.52, "ZBL": 57.86, "Kr–C": 64.85, "Molière": 89.28}, {"distance_Å": 1.2, "r²SCAN": 36.89, "LDA": 34.12, "PBE0": 36.81, "ωB97M-V": 37.09, "Hartree–Fock": 41.93, "MP2": 36.18, "CCSD(T)": 37.33, "ZBL": 40.31, "Kr–C": 45.17, "Molière": 61.98}, {"distance_Å": 1.3, "r²SCAN": 25.4, "LDA": 22.96, "PBE0": 25.37, "ωB97M-V": 25.58, "Hartree–Fock": 29.96, "MP2": 24.74, "CCSD(T)": 25.8, "ZBL": 28.51, "Kr–C": 31.83, "Molière": 43.33}, {"distance_Å": 1.4, "r²SCAN": 17.34, "LDA": 15.36, "PBE0": 17.41, "ωB97M-V": 17.6, "Hartree–Fock": 21.45, "MP2": 17.06, "CCSD(T)": 17.79, "ZBL": 20.45, "Kr–C": 22.64, "Molière": 30.48}, {"distance_Å": 1.5, "r²SCAN": 11.71, "LDA": 10.11, "PBE0": 11.87, "ωB97M-V": 11.97, "Hartree–Fock": 15.19, "MP2": 11.71, "CCSD(T)": 12.2, "ZBL": 14.86, "Kr–C": 16.23, "Molière": 21.54}, {"distance_Å": 1.6, "r²SCAN": 7.813, "LDA": 6.439, "PBE0": 7.986, "ωB97M-V": 8.057, "Hartree–Fock": 10.67, "MP2": 7.994, "CCSD(T)": 8.281, "ZBL": 10.93, "Kr–C": 11.71, "Molière": 15.3}, {"distance_Å": 1.8, "r²SCAN": 3.348, "LDA": 2.358, "PBE0": 3.477, "ωB97M-V": 3.556, "Hartree–Fock": 5.291, "MP2": 3.579, "CCSD(T)": 3.743, "ZBL": 6.103, "Kr–C": 6.181, "Molière": 7.801}, {"distance_Å": 2.0, "r²SCAN": 1.365, "LDA": 0.665, "PBE0": 1.468, "ωB97M-V": 1.561, "Hartree–Fock": 2.723, "MP2": 1.522, "CCSD(T)": 1.732, "ZBL": 3.541, "Kr–C": 3.314, "Molière": 4.028}, {"distance_Å": 2.2, "r²SCAN": 0.535, "LDA": 0.046, "PBE0": 0.62, "ωB97M-V": 0.734, "Hartree–Fock": 1.542, "MP2": 0.633, "CCSD(T)": 0.892, "ZBL": 2.12, "Kr–C": 1.798, "Molière": 2.1}, {"distance_Å": 2.4, "r²SCAN": 0.205, "LDA": -0.131, "PBE0": 0.278, "ωB97M-V": 0.407, "Hartree–Fock": 1.014, "MP2": 0.271, "CCSD(T)": 0.544, "ZBL": 1.303, "Kr–C": 0.984, "Molière": 1.105}, {"distance_Å": 2.6, "r²SCAN": 0.077, "LDA": -0.152, "PBE0": 0.14, "ωB97M-V": 0.27, "Hartree–Fock": 0.734, "MP2": 0.127, "CCSD(T)": 0.378, "ZBL": 0.818, "Kr–C": 0.542, "Molière": 0.585}, {"distance_Å": 2.8, "r²SCAN": 0.027, "LDA": -0.134, "PBE0": 0.08, "ωB97M-V": 0.195, "Hartree–Fock": 0.533, "MP2": 0.068, "CCSD(T)": 0.27, "ZBL": 0.522, "Kr–C": 0.301, "Molière": 0.312}], "closest_approach": {"about": "The turning point of a head-on collision with that energy in the centre-of-mass frame, by interpolating each method's energies.", "values": [{"energy_eV": 1, "distance_Å": {"r²SCAN": 2.067, "LDA": 1.942, "PBE0": 2.088, "ωB97M-V": 2.114, "Hartree–Fock": 2.408, "MP2": 2.096, "CCSD(T)": 2.161, "ZBL": 2.513, "Kr–C": 2.395, "Molière": 2.431}, "formulas'_errors_in_%_of_r²SCAN's_distance": {"ZBL": 21.6, "Kr–C": 15.8, "Molière": 17.6}, "of_the_methods_but_Hartree–Fock": {"spread_in_%_of_r²SCAN's_distance": 10.6, "against_ZBL": "all stop the atoms closer together"}}, {"energy_eV": 3, "distance_Å": {"r²SCAN": 1.825, "LDA": 1.755, "PBE0": 1.835, "ωB97M-V": 1.841, "Hartree–Fock": 1.969, "MP2": 1.842, "CCSD(T)": 1.856, "ZBL": 2.063, "Kr–C": 2.032, "Molière": 2.09}, "formulas'_errors_in_%_of_r²SCAN's_distance": {"ZBL": 13.1, "Kr–C": 11.4, "Molière": 14.5}, "of_the_methods_but_Hartree–Fock": {"spread_in_%_of_r²SCAN's_distance": 5.6, "against_ZBL": "all stop the atoms closer together"}}, {"energy_eV": 10, "distance_Å": {"r²SCAN": 1.54, "LDA": 1.502, "PBE0": 1.544, "ωB97M-V": 1.546, "Hartree–Fock": 1.618, "MP2": 1.542, "CCSD(T)": 1.552, "ZBL": 1.63, "Kr–C": 1.649, "Molière": 1.726}, "formulas'_errors_in_%_of_r²SCAN's_distance": {"ZBL": 5.8, "Kr–C": 7.1, "Molière": 12.1}, "of_the_methods_but_Hartree–Fock": {"spread_in_%_of_r²SCAN's_distance": 3.2, "against_ZBL": "all stop the atoms closer together"}}, {"energy_eV": 30, "distance_Å": {"r²SCAN": 1.256, "LDA": 1.232, "PBE0": 1.255, "ωB97M-V": 1.257, "Hartree–Fock": 1.3, "MP2": 1.249, "CCSD(T)": 1.259, "ZBL": 1.285, "Kr–C": 1.317, "Molière": 1.405}, "formulas'_errors_in_%_of_r²SCAN's_distance": {"ZBL": 2.4, "Kr–C": 4.9, "Molière": 11.9}, "of_the_methods_but_Hartree–Fock": {"spread_in_%_of_r²SCAN's_distance": 2.1, "against_ZBL": "all stop the atoms closer together"}}, {"energy_eV": 100, "distance_Å": {"r²SCAN": 0.939, "LDA": 0.93, "PBE0": 0.939, "ωB97M-V": 0.941, "Hartree–Fock": 0.956, "MP2": 0.936, "CCSD(T)": 0.941, "ZBL": 0.957, "Kr–C": 0.985, "Molière": 1.069}, "formulas'_errors_in_%_of_r²SCAN's_distance": {"ZBL": 1.9, "Kr–C": 4.9, "Molière": 13.9}, "of_the_methods_but_Hartree–Fock": {"spread_in_%_of_r²SCAN's_distance": 1.2, "against_ZBL": "all stop the atoms closer together"}}, {"energy_eV": 300, "distance_Å": {"r²SCAN": 0.71, "LDA": 0.707, "PBE0": 0.71, "ωB97M-V": 0.71, "Hartree–Fock": 0.714, "MP2": 0.709, "CCSD(T)": 0.71, "ZBL": 0.701, "Kr–C": 0.723, "Molière": 0.786}, "formulas'_errors_in_%_of_r²SCAN's_distance": {"ZBL": -1.2, "Kr–C": 1.8, "Molière": 10.7}, "of_the_methods_but_Hartree–Fock": {"spread_in_%_of_r²SCAN's_distance": 0.5, "against_ZBL": "all stop the atoms farther apart"}}, {"energy_eV": 1000, "distance_Å": {"r²SCAN": 0.4759, "LDA": 0.4744, "PBE0": 0.4758, "ωB97M-V": 0.476, "Hartree–Fock": 0.4773, "MP2": 0.4759, "CCSD(T)": 0.4762, "ZBL": 0.472, "Kr–C": 0.4863, "Molière": 0.513}, "formulas'_errors_in_%_of_r²SCAN's_distance": {"ZBL": -0.8, "Kr–C": 2.2, "Molière": 7.8}, "of_the_methods_but_Hartree–Fock": {"spread_in_%_of_r²SCAN's_distance": 0.4, "against_ZBL": "all stop the atoms farther apart"}}, {"energy_eV": 3000, "distance_Å": {"r²SCAN": 0.314, "LDA": 0.3135, "PBE0": 0.314, "ωB97M-V": 0.3141, "Hartree–Fock": 0.3143, "MP2": 0.3141, "CCSD(T)": 0.3141, "ZBL": 0.3092, "Kr–C": 0.3163, "Molière": 0.3186}, "formulas'_errors_in_%_of_r²SCAN's_distance": {"ZBL": -1.5, "Kr–C": 0.7, "Molière": 1.5}, "of_the_methods_but_Hartree–Fock": {"spread_in_%_of_r²SCAN's_distance": 0.2, "against_ZBL": "all stop the atoms farther apart"}}]}, "momentum_transfer_cross_section": {"about": "The classical scattering integral of 1 − cos θ over the impact area, at that energy in the centre-of-mass frame, by our own quadrature. A calculated curve counts only where it's positive, so the pair's attraction is left out. The nuclear stopping is the energy that the moving atom loses to one at rest, integrated over the impact area, and so is that area times half its loss in a head-on collision. It's for the elements' mean masses, and leaves out electronic stopping.", "values": [{"energy_eV": 100, "area_Å²": {"r²SCAN": 3.37, "LDA": 3.29, "PBE0": 3.36, "ωB97M-V": 3.37, "MP2": 3.34, "CCSD(T)": 3.38, "ZBL": 3.46, "Kr–C": 3.68, "Molière": 4.28}, "formulas'_errors_in_%_of_r²SCAN's_area": {"ZBL": 2.9, "Kr–C": 9.2, "Molière": 27.2}, "nuclear_stopping": {"Ar on V": {"energy_in_the_laboratory_eV": 178, "eV_Å²": {"r²SCAN": 296.0, "ZBL": 305.0}}, "V on Ar": {"energy_in_the_laboratory_eV": 228, "eV_Å²": {"r²SCAN": 377.0, "ZBL": 388.0}}}}, {"energy_eV": 300, "area_Å²": {"r²SCAN": 1.92, "LDA": 1.9, "PBE0": 1.92, "ωB97M-V": 1.92, "MP2": 1.91, "CCSD(T)": 1.92, "ZBL": 1.93, "Kr–C": 2.05, "Molière": 2.43}, "formulas'_errors_in_%_of_r²SCAN's_area": {"ZBL": 0.5, "Kr–C": 6.8, "Molière": 26.7}, "nuclear_stopping": {"Ar on V": {"energy_in_the_laboratory_eV": 535, "eV_Å²": {"r²SCAN": 506.0, "ZBL": 509.0}}, "V on Ar": {"energy_in_the_laboratory_eV": 683, "eV_Å²": {"r²SCAN": 646.0, "ZBL": 649.0}}}}, {"energy_eV": 1000, "area_Å²": {"r²SCAN": 0.942, "LDA": 0.936, "PBE0": 0.942, "ωB97M-V": 0.943, "MP2": 0.942, "CCSD(T)": 0.944, "ZBL": 0.918, "Kr–C": 0.976, "Molière": 1.12}, "formulas'_errors_in_%_of_r²SCAN's_area": {"ZBL": -2.6, "Kr–C": 3.5, "Molière": 19.2}, "nuclear_stopping": {"Ar on V": {"energy_in_the_laboratory_eV": 1784, "eV_Å²": {"r²SCAN": 828.0, "ZBL": 807.0}}, "V on Ar": {"energy_in_the_laboratory_eV": 2275, "eV_Å²": {"r²SCAN": 1060.0, "ZBL": 1030.0}}}}, {"energy_eV": 3000, "area_Å²": {"r²SCAN": 0.429, "LDA": 0.427, "PBE0": 0.428, "ωB97M-V": 0.429, "MP2": 0.429, "CCSD(T)": 0.429, "ZBL": 0.418, "Kr–C": 0.441, "Molière": 0.47}, "formulas'_errors_in_%_of_r²SCAN's_area": {"ZBL": -2.6, "Kr–C": 2.9, "Molière": 9.6}, "nuclear_stopping": {"Ar on V": {"energy_in_the_laboratory_eV": 5353, "eV_Å²": {"r²SCAN": 1130.0, "ZBL": 1100.0}}, "V on Ar": {"energy_in_the_laboratory_eV": 6826, "eV_Å²": {"r²SCAN": 1440.0, "ZBL": 1400.0}}}}]}, "electronic_states": {"about": "In r²SCAN. The screening is the energy as a share of the bare nuclei's repulsion. The spin is the excess of electrons with one spin over those with the other, or 2S. Where S² is well over S(S + 1), the determinant mixes several spin states, and its spin needn't be the true ground state's. Other methods' spins are given where their lowest configuration's differs. A dipole is positive if the second atom's end is. The next configuration's energy is over the lowest's, and is given only where one that was run lies within 1 eV. It has to differ in its numbers of σ, π, δ or φ electrons, or of doubly filled orbitals.", "values": [{"distance_Å": 0.2, "screening": 0.268, "electrons": "18 σ, 19 π, 4 δ", "spin": 1, "S²": 0.78, "highest_filled_level_eV": -6.13, "dipole_D": -3.02, "starts_tried": 6}, {"distance_Å": 0.25, "screening": 0.214, "electrons": "19 σ, 18 π, 4 δ", "spin": 3, "S²": 3.75, "highest_filled_level_eV": -4.72, "dipole_D": -1.91, "spin_in_other_methods": {"LDA": 1, "PBE0": 1, "ωB97M-V": 1, "CCSD(T)": 1}, "next_configuration_eV": 0.16, "starts_tried": 13}, {"distance_Å": 0.3, "screening": 0.169, "electrons": "20 σ, 17 π, 4 δ", "spin": 1, "S²": 0.78, "highest_filled_level_eV": -3.88, "dipole_D": -3.14, "spin_in_other_methods": {"Hartree–Fock": 3}, "next_configuration_eV": 0.28, "starts_tried": 12}, {"distance_Å": 0.35, "screening": 0.134, "electrons": "19 σ, 18 π, 4 δ", "spin": 3, "S²": 3.75, "highest_filled_level_eV": -4.26, "dipole_D": -2.2, "next_configuration_eV": 0.82, "starts_tried": 11}, {"distance_Å": 0.4, "screening": 0.108, "electrons": "19 σ, 18 π, 4 δ", "spin": 3, "S²": 3.75, "highest_filled_level_eV": -4.05, "dipole_D": -0.24, "spin_in_other_methods": {"LDA": 1}, "next_configuration_eV": 0.19, "starts_tried": 11}, {"distance_Å": 0.45, "screening": 0.0883, "electrons": "18 σ, 19 π, 4 δ", "spin": 1, "S²": 0.75, "highest_filled_level_eV": -4.25, "dipole_D": 3.02, "starts_tried": 7}, {"distance_Å": 0.5, "screening": 0.073, "electrons": "18 σ, 19 π, 4 δ", "spin": 1, "S²": 0.75, "highest_filled_level_eV": -4.92, "dipole_D": 2.05, "starts_tried": 5}, {"distance_Å": 0.6, "screening": 0.0521, "electrons": "18 σ, 19 π, 4 δ", "spin": 1, "S²": 0.75, "highest_filled_level_eV": -6.05, "dipole_D": 1.25, "starts_tried": 6}, {"distance_Å": 0.7, "screening": 0.037, "electrons": "18 σ, 19 π, 4 δ", "spin": 1, "S²": 0.75, "highest_filled_level_eV": -5.25, "dipole_D": 1.6, "next_configuration_eV": 0.74, "starts_tried": 16}, {"distance_Å": 0.8, "screening": 0.0254, "electrons": "20 σ, 18 π, 3 δ", "spin": 3, "S²": 3.76, "highest_filled_level_eV": -4.85, "dipole_D": 1.78, "spin_in_other_methods": {"LDA": 1, "MP2": 1}, "next_configuration_eV": 0.21, "starts_tried": 17}, {"distance_Å": 0.9, "screening": 0.0178, "electrons": "20 σ, 18 π, 3 δ", "spin": 3, "S²": 3.75, "highest_filled_level_eV": -4.29, "dipole_D": 1.45, "next_configuration_eV": 0.95, "starts_tried": 19}, {"distance_Å": 1.0, "screening": 0.0132, "electrons": "21 σ, 18 π, 2 δ", "spin": 5, "S²": 8.75, "highest_filled_level_eV": -4.32, "dipole_D": 0.13, "next_configuration_eV": 0.64, "starts_tried": 21}, {"distance_Å": 1.1, "screening": 0.00993, "electrons": "21 σ, 18 π, 2 δ", "spin": 5, "S²": 8.76, "highest_filled_level_eV": -4.07, "dipole_D": 0.54, "spin_in_other_methods": {"LDA": 3, "ωB97M-V": 3, "CCSD(T)": 3}, "next_configuration_eV": 0.22, "starts_tried": 22}, {"distance_Å": 1.2, "screening": 0.00743, "electrons": "22 σ, 17 π, 2 δ", "spin": 3, "S²": 3.76, "highest_filled_level_eV": -3.77, "dipole_D": 0.84, "next_configuration_eV": 0.09, "starts_tried": 23}, {"distance_Å": 1.3, "screening": 0.00554, "electrons": "21 σ, 18 π, 2 δ", "spin": 5, "S²": 8.76, "highest_filled_level_eV": -3.51, "dipole_D": 0.69, "spin_in_other_methods": {"LDA": 3, "PBE0": 3, "ωB97M-V": 3, "Hartree–Fock": 3, "MP2": 3, "CCSD(T)": 3}, "next_configuration_eV": 0.02, "starts_tried": 24}, {"distance_Å": 1.4, "screening": 0.00407, "electrons": "21 σ, 18 π, 2 δ", "spin": 5, "S²": 8.76, "highest_filled_level_eV": -3.28, "dipole_D": 0.34, "spin_in_other_methods": {"LDA": 3, "PBE0": 3, "ωB97M-V": 3, "Hartree–Fock": 3, "MP2": 3, "CCSD(T)": 3}, "next_configuration_eV": 0.06, "starts_tried": 23}, {"distance_Å": 1.5, "screening": 0.00295, "electrons": "21 σ, 18 π, 2 δ", "spin": 5, "S²": 8.76, "highest_filled_level_eV": -3.02, "dipole_D": -0.08, "spin_in_other_methods": {"PBE0": 3, "ωB97M-V": 3, "Hartree–Fock": 3, "CCSD(T)": 3}, "next_configuration_eV": 0.14, "starts_tried": 22}, {"distance_Å": 1.6, "screening": 0.0021, "electrons": "21 σ, 18 π, 2 δ", "spin": 5, "S²": 8.76, "highest_filled_level_eV": -2.83, "dipole_D": -0.51, "spin_in_other_methods": {"ωB97M-V": 3, "Hartree–Fock": 3, "CCSD(T)": 3}, "next_configuration_eV": 0.23, "starts_tried": 22}, {"distance_Å": 1.8, "screening": 0.00101, "electrons": "21 σ, 18 π, 2 δ", "spin": 5, "S²": 8.75, "highest_filled_level_eV": -2.6, "dipole_D": -1.25, "spin_in_other_methods": {"ωB97M-V": 3, "Hartree–Fock": 3, "CCSD(T)": 3}, "next_configuration_eV": 0.38, "starts_tried": 21}, {"distance_Å": 2.0, "screening": 0.000458, "electrons": "21 σ, 18 π, 2 δ", "spin": 5, "S²": 8.75, "highest_filled_level_eV": -2.54, "dipole_D": -1.72, "spin_in_other_methods": {"ωB97M-V": 3, "CCSD(T)": 3}, "next_configuration_eV": 0.5, "starts_tried": 16}, {"distance_Å": 2.2, "screening": 0.000198, "electrons": "21 σ, 18 π, 2 δ", "spin": 5, "S²": 8.75, "highest_filled_level_eV": -2.56, "dipole_D": -1.91, "spin_in_other_methods": {"ωB97M-V": 3, "CCSD(T)": 3}, "next_configuration_eV": 0.4, "starts_tried": 20}, {"distance_Å": 2.4, "screening": 8.27e-05, "electrons": "21 σ, 18 π, 2 δ", "spin": 5, "S²": 8.75, "highest_filled_level_eV": -2.61, "dipole_D": -1.87, "spin_in_other_methods": {"ωB97M-V": 3, "CCSD(T)": 3}, "next_configuration_eV": 0.28, "starts_tried": 20}, {"distance_Å": 2.6, "screening": 3.38e-05, "electrons": "21 σ, 18 π, 2 δ", "spin": 5, "S²": 8.75, "highest_filled_level_eV": -2.66, "dipole_D": -1.65, "spin_in_other_methods": {"ωB97M-V": 3, "Hartree–Fock": 3, "CCSD(T)": 3}, "next_configuration_eV": 0.19, "starts_tried": 20}, {"distance_Å": 2.8, "screening": 1.25e-05, "electrons": "21 σ, 18 π, 2 δ", "spin": 5, "S²": 8.75, "highest_filled_level_eV": -2.7, "dipole_D": -1.36, "spin_in_other_methods": {"ωB97M-V": 3, "Hartree–Fock": 3, "CCSD(T)": 3}, "next_configuration_eV": 0.13, "starts_tried": 20}]}, "convergence_with_the_basis": [{"distance_Å": 0.3, "r²SCAN_eV": {"double_zeta": 3382.7, "triple_zeta": 3349.2, "quadruple_zeta": 3347.6}, "triple_over_quadruple_in_%": 0.0}, {"distance_Å": 0.7, "r²SCAN_eV": {"double_zeta": 321.5, "triple_zeta": 315.4, "quadruple_zeta": 314.9}, "triple_over_quadruple_in_%": 0.2}, {"distance_Å": 1.3, "r²SCAN_eV": {"double_zeta": 26.03, "triple_zeta": 25.4, "quadruple_zeta": 25.37}, "triple_over_quadruple_in_%": 0.1}, {"distance_Å": 1.8, "r²SCAN_eV": {"double_zeta": 3.418, "triple_zeta": 3.348, "quadruple_zeta": 3.332}, "triple_over_quadruple_in_%": 0.5}], "against_VASP": {"about": "How close VASP's PAW files can come. These are other runs than those above: r²SCAN without spin and with Fermi smearing of 0.3 eV, for the pair and its atoms, so that both codes treat spin and occupations alike. The values are free energies. VASP had its PBE-made files, a cubic box of 11 Å and the stated cutoff. Its error is against PySCF with all electrons, and includes those of its frozen cores, its overlapping spheres, its cutoff and its box, and that of PySCF's basis. The box's reached 3.5% in tests with Cs, at 3 eV. VASP's error is given as a percentage only where the all-electron repulsion is over 3 eV. A null is a run that didn't converge or finish, as VASP's may not where its spheres overlap far.", "values": [{"distance_Å": 0.8, "all_electrons_eV": 187.1, "VASP_eV": {"Ar and V at 400 eV": 108.5, "Ar and V_pv at 400 eV": 132.1, "Ar_GW and V_sv_GW at 900 eV": 180.3}, "error_in_%": {"Ar and V at 400 eV": -42.0, "Ar and V_pv at 400 eV": -29.4, "Ar_GW and V_sv_GW at 900 eV": -3.6}}, {"distance_Å": 0.9, "all_electrons_eV": 115.8, "VASP_eV": {"Ar and V at 400 eV": 84.99, "Ar and V_pv at 400 eV": 97.1, "Ar_GW and V_sv_GW at 900 eV": 114.8}, "error_in_%": {"Ar and V at 400 eV": -26.6, "Ar and V_pv at 400 eV": -16.2, "Ar_GW and V_sv_GW at 900 eV": -0.8}}, {"distance_Å": 1.0, "all_electrons_eV": 77.04, "VASP_eV": {"Ar and V at 400 eV": 68.34, "Ar and V_pv at 400 eV": 73.63, "Ar_GW and V_sv_GW at 900 eV": 76.74}, "error_in_%": {"Ar and V at 400 eV": -11.3, "Ar and V_pv at 400 eV": -4.4, "Ar_GW and V_sv_GW at 900 eV": -0.4}}, {"distance_Å": 1.1, "all_electrons_eV": 51.9, "VASP_eV": {"Ar and V at 400 eV": 53.83, "Ar and V_pv at 400 eV": 53.68, "Ar_GW and V_sv_GW at 900 eV": 52.29}, "error_in_%": {"Ar and V at 400 eV": 3.7, "Ar and V_pv at 400 eV": 3.4, "Ar_GW and V_sv_GW at 900 eV": 0.7}}, {"distance_Å": 1.2, "all_electrons_eV": 34.81, "VASP_eV": {"Ar and V at 400 eV": 39.31, "Ar and V_pv at 400 eV": 37.46, "Ar_GW and V_sv_GW at 900 eV": 35.54}, "error_in_%": {"Ar and V at 400 eV": 12.9, "Ar and V_pv at 400 eV": 7.6, "Ar_GW and V_sv_GW at 900 eV": 2.1}}, {"distance_Å": 1.3, "all_electrons_eV": 23.43, "VASP_eV": {"Ar and V at 400 eV": 27.09, "Ar and V_pv at 400 eV": 25.38, "Ar_GW and V_sv_GW at 900 eV": 23.97}, "error_in_%": {"Ar and V at 400 eV": 15.6, "Ar and V_pv at 400 eV": 8.3, "Ar_GW and V_sv_GW at 900 eV": 2.3}}, {"distance_Å": 1.4, "all_electrons_eV": 15.67, "VASP_eV": {"Ar and V at 400 eV": 17.95, "Ar and V_pv at 400 eV": 16.85, "Ar_GW and V_sv_GW at 900 eV": 15.96}, "error_in_%": {"Ar and V at 400 eV": 14.6, "Ar and V_pv at 400 eV": 7.5, "Ar_GW and V_sv_GW at 900 eV": 1.9}}, {"distance_Å": 1.5, "all_electrons_eV": 10.35, "VASP_eV": {"Ar and V at 400 eV": 11.64, "Ar and V_pv at 400 eV": 11.04, "Ar_GW and V_sv_GW at 900 eV": 10.48}, "error_in_%": {"Ar and V at 400 eV": 12.4, "Ar and V_pv at 400 eV": 6.6, "Ar_GW and V_sv_GW at 900 eV": 1.2}}, {"distance_Å": 1.6, "all_electrons_eV": 6.749, "VASP_eV": {"Ar and V at 400 eV": 7.46, "Ar and V_pv at 400 eV": 7.153, "Ar_GW and V_sv_GW at 900 eV": 6.788}, "error_in_%": {"Ar and V at 400 eV": 10.5, "Ar and V_pv at 400 eV": 6.0, "Ar_GW and V_sv_GW at 900 eV": 0.6}}, {"distance_Å": 1.8, "all_electrons_eV": 2.754, "VASP_eV": {"Ar and V at 400 eV": 2.956, "Ar and V_pv at 400 eV": 2.899, "Ar_GW and V_sv_GW at 900 eV": 2.747}}, {"distance_Å": 2.0, "all_electrons_eV": 1.083, "VASP_eV": {"Ar and V at 400 eV": 1.113, "Ar and V_pv at 400 eV": 1.138, "Ar_GW and V_sv_GW at 900 eV": 1.072}}]}, "run_times": ["a free atom's levels in PySCF, in r²SCAN and then Hartree–Fock, to choose its frozen core, 2 runs (1 atoms): 3 to 5 s each on 16 vCPUs (AMD EPYC).", "all-electron runs of a free atom in PySCF: a search of its configurations in r²SCAN, and then LDA, PBE0, ωB97M-V, Hartree–Fock, MP2 and CCSD(T), 2 runs (1 atoms): 12 to 179 s each on 16 vCPUs (AMD EPYC).", "all-electron runs of the pair at each distance in PySCF: a search of its configurations in r²SCAN, and then LDA, PBE0, ωB97M-V, Hartree–Fock, MP2 and CCSD(T) (2 atoms): 4,053 s on 16 vCPUs (AMD EPYC).", "a search of the pair's configurations, in all-electron Hartree–Fock in PySCF (2 atoms): 519 s on 16 vCPUs (AMD EPYC).", "all-electron runs of a free atom in PySCF, from each high-spin filling of its s and d orbitals: r²SCAN, LDA, PBE0, ωB97M-V, Hartree–Fock, MP2 and CCSD(T) (1 atoms): 87 s on 16 vCPUs (Intel Xeon).", "all-electron r²SCAN single points without spin in PySCF, of the pair and its atoms (2 atoms): 69 s on 16 vCPUs (AMD EPYC)."]}